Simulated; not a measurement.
{"formula": "Sr2RhAl3", "space_group": "P6_3/mmc", "property": "Bader charges", "method": {"name": "r²SCAN, with Bader's analysis of the density", "program": "our DFT code", "known_error": "In our tests on over 100 crystals, our DFT code's and VASP's mean charges of an element differed by 0.01 e in the median, and by about 0.3 e at most, in perchlorates, where our DFT code's match a calculation with all the electrons."}, "notes": ["A Bader charge is not an oxidation state: in a salt it's usually smaller, and in an alloy it also counts how the atoms share the space.", "Our own script averages the atoms' charges, and gives any maximum of the density on a bond between two like atoms of a non-metal or metalloid to those atoms.", "Electrons between the atoms, as in an electride, count as an atom's unless the density has a maximum there."], "values": {"mean_charges_e": {"Sr": 1.23, "Rh": -2.5, "Al": 0.01}, "mean_basin_volumes_Å3": {"Sr": 19.0, "Rh": 31.8, "Al": 20.8}}, "structure": {"cell": {"a": 5.846, "c": 8.936}, "sites": [["Sr", "4f", "1/3", "2/3", 0.0524], ["Rh", "2a", 0, 0, 0], ["Al", "6h", 0.8477, 0.6954, 0.25]], "relaxed_in": "r²SCAN", "starting_structure": "a calculated one from the Alexandria database"}, "ground_state": {"method": "r²SCAN", "program": "our DFT code", "energy_above_hull_meV_per_atom": 89, "magnetic_order": "none"}, "run_times": {"this_property": ["Our DFT code, r²SCAN single point with Bader charges (12 atoms, 486 k-points): 25 s on 4 vCPUs (AMD EPYC)."]}}